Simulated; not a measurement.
{"material": "Si₀.₂₁₈₇₅Ge₀.₇₈₁₂₅/Si on Si(001)", "family": "junctions of silicon, germanium and tin", "design": {"substrate": "Si", "face": "001", "first": "Si0.21875Ge0.78125", "second": "Si"}, "junction": "Si₀.₂₁₈₇₅Ge₀.₇₈₁₂₅/Si on Si(001)", "substrate": "Si", "face": "001", "method": "VASP. Each layer is strained to the substrate's lattice and relaxed in r²SCAN+rVV10. Its band edges are HSE06's, plus the shift that spin–orbit coupling gives the valence edge in r²SCAN. A superlattice of the two, relaxed in r²SCAN, lines them up. An alloy's conduction edge is the centre of its lowest unfolded valley. Its valence edge comes from the centre of its cell's three top levels, split again by the standard three-band formula, with its parents' calculated splitting under this strain and the cell's own strength of spin–orbit coupling.", "check_against_measurements": {"summary": "Against 19 measured junctions on (001), the barrier for holes missed by 0.10 eV on average, which passed narrowly. Most were measured by only one laboratory each, 17 have pure silicon as one side, and only three differ in tin, by up to 10%. The four barriers for electrons all join silicon to alloys with at most 35% germanium, so those in germanium-rich or tin alloys are unchecked, as are junctions of germanium with its tin alloys, the (110) face and the gaps.", "properties": {"barrier for holes": {"bar": "met", "least_change_taken_as_resolved": "0.2 eV"}, "barrier for electrons": {"bar": "missed, with only four measured junctions against the six needed, though those were 0.05 eV off on average", "least_change_taken_as_resolved": "0.2 eV"}}}, "limits": "The atoms are at rest and the interfaces abrupt. Each layer is taken as coherent and uniform, whether or not it could be grown so. This method's gaps are mostly too small, by up to about 0.3 eV in cubic III–V compounds, 0.5 in cubic II–VI ones and 0.9 in ZnO, so it can close a narrow gap that is really open. Against the centre of the top levels in cells of 256 atoms, in r²SCAN without spin–orbit coupling, an alloy's valence edge was mostly within 0.04 eV, but up to 0.12 too low in alloys of very unlike anions, whose highest, partly localised level lay up to 0.18 above it. The small cell also mixes the valleys, so the conduction edge can lie 0.3 eV above the cell's lowest level, and is then uncertain by about 0.1.", "definition": "A barrier is the step in energy that a carrier meets in passing from the first layer into the second, as the mean of the superlattice's two interfaces. For electrons it is the second layer's conduction edge less the first's, and for holes the first layer's valence edge less the second's.", "barriers_eV": {"HSE06": {"electrons": -0.287, "holes": 0.754}, "HSE06 with spin–orbit coupling": {"electrons": -0.287, "holes": 0.82}}, "alignment_as_calculated": "of type II, with electrons in the second layer and holes in the first, whose edges lie 0.30 eV apart", "first_layer": {"material": "Si0.21875Ge0.78125", "cell": "one special quasirandom structure of 32 atoms", "unstrained_a_by_Vegards_law_A": 5.602, "mean_strain_in_plane_percent": -3.03, "strain_along_growth_axis_percent": 2.09, "mean_tensile_stress_in_plane_GPa": -5.0, "mean_bond_lengths_A": {"Ge–Ge": 2.412, "Si–Ge": 2.372, "Si–Si": 2.34}, "band_gap_eV": {"HSE06": 0.671, "HSE06 with spin–orbit coupling": 0.59}, "HSE06_valleys_above_conduction_edge_eV": {"Δ": [0.0, 0.0, 0.47], "X": [0.17, 0.16, 0.57], "L": [0.35, 0.33, 0.34, 0.32], "Γ": [1.16]}, "splitting_of_top_two_valence_bands_from_its_parents_under_this_strain_eV": 0.13, "small_cells_own_highest_level_above_the_valence_edge_eV": 0.003, "structure_before_relaxing": {"cell_A": [[7.682, 0.0, 0.0], [0.0, 7.682, 0.0], [0.0, 0.0, 11.533]], "symbols": ["Ge", "Si", "Ge", "Si", "Ge", "Si", "Ge", "Si", "Ge", "Ge", "Si", "Ge", "Ge", "Ge", "Ge", "Ge", "Si", "Si", "Ge", "Ge", "Ge", "Ge", "Ge", "Ge", "Ge", "Ge", "Ge", "Ge", "Ge", "Ge", "Ge", "Ge"], "positions_A": [[0.0, 0.0, 0.721], [1.92, 0.0, 2.162], [1.92, 1.92, 3.604], [0.0, 1.92, 5.046], [0.0, 0.0, 6.487], [1.92, 0.0, 7.929], [1.92, 1.92, 9.371], [0.0, 1.92, 10.812], [0.0, 3.841, 0.721], [1.92, 3.841, 2.162], [1.92, 5.762, 3.604], [0.0, 5.762, 5.046], [0.0, 3.841, 6.487], [1.92, 3.841, 7.929], [1.92, 5.762, 9.371], [0.0, 5.762, 10.812], [3.841, 0.0, 0.721], [5.762, 0.0, 2.162], [5.762, 1.92, 3.604], [3.841, 1.92, 5.046], [3.841, 0.0, 6.487], [5.762, 0.0, 7.929], [5.762, 1.92, 9.371], [3.841, 1.92, 10.812], [3.841, 3.841, 0.721], [5.762, 3.841, 2.162], [5.762, 5.762, 3.604], [3.841, 5.762, 5.046], [3.841, 3.841, 6.487], [5.762, 3.841, 7.929], [5.762, 5.762, 9.371], [3.841, 5.762, 10.812]]}, "structure_after_relaxing": {"cell_A": [[7.682, 0.0, 0.0], [0.0, 7.682, 0.0], [0.0, 0.0, 11.438]], "symbols": ["Ge", "Si", "Ge", "Si", "Ge", "Si", "Ge", "Si", "Ge", "Ge", "Si", "Ge", "Ge", "Ge", "Ge", "Ge", "Si", "Si", "Ge", "Ge", "Ge", "Ge", "Ge", "Ge", "Ge", "Ge", "Ge", "Ge", "Ge", "Ge", "Ge", "Ge"], "positions_A": [[0.005, 0.022, 0.743], [1.936, -0.017, 2.145], [1.898, 1.888, 3.571], [0.004, 1.904, 4.993], [0.029, 0.023, 6.429], [1.912, 0.008, 7.863], [1.898, 1.886, 9.303], [0.01, 1.905, 10.734], [0.011, 3.815, 0.692], [1.913, 3.858, 2.17], [1.919, 5.792, 3.542], [0.029, 5.779, 4.969], [0.003, 3.82, 6.392], [1.915, 3.835, 7.868], [1.921, 5.797, 9.277], [0.005, 5.773, 10.73], [3.836, 0.002, 0.77], [5.745, 0.009, 2.122], [5.786, 1.884, 3.574], [3.839, 1.909, 4.998], [3.811, -0.0, 6.456], [5.769, 0.004, 7.859], [5.784, 1.913, 9.33], [3.831, 1.882, 10.757], [3.832, 3.84, 0.72], [5.77, 3.832, 2.144], [5.762, 5.797, 3.544], [3.811, 5.775, 4.974], [3.838, 3.843, 6.422], [5.766, 3.836, 7.864], [5.761, 5.769, 9.301], [3.836, 5.801, 10.754]]}}, "second_layer": {"material": "Si", "cell": "four atoms", "unstrained_a_by_Vegards_law_A": 5.432, "mean_strain_in_plane_percent": 0.0, "strain_along_growth_axis_percent": 0.0, "mean_tensile_stress_in_plane_GPa": 0.0, "mean_bond_lengths_A": {"Si–Si": 2.352}, "band_gap_eV": {"HSE06": 1.138, "HSE06 with spin–orbit coupling": 1.123}, "HSE06_valleys_above_conduction_edge_eV": {"Δ": [-0.0, -0.0, 0.0], "X": [0.15, 0.15, 0.15], "L": [1.1, 1.1, 1.1, 1.1], "Γ": [2.18]}, "r2SCAN_splitting_of_top_two_valence_bands_eV": 0.0, "structure_before_relaxing": {"cell_A": [[3.841, 0.0, 0.0], [0.0, 3.841, 0.0], [0.0, 0.0, 5.432]], "symbols": ["Si", "Si", "Si", "Si"], "positions_A": [[0.0, 0.0, 0.679], [1.92, 0.0, 2.037], [1.92, 1.92, 3.395], [0.0, 1.92, 4.753]]}, "structure_after_relaxing": {"cell_A": [[3.841, 0.0, 0.0], [0.0, 3.841, 0.0], [0.0, 0.0, 5.432]], "symbols": ["Si", "Si", "Si", "Si"], "positions_A": [[0.0, 0.0, 0.679], [1.92, 0.0, 2.037], [1.92, 1.92, 3.395], [0.0, 1.92, 4.753]]}}, "superlattice_before_relaxing": {"cell_A": [[7.682, 0.0, 0.0], [0.0, 7.682, 0.0], [0.0, 0.0, 33.453]], "symbols": ["Ge", "Si", "Ge", "Si", "Ge", "Si", "Ge", "Si", "Ge", "Ge", "Si", "Ge", "Ge", "Ge", "Ge", "Ge", "Si", "Si", "Ge", "Ge", "Ge", "Ge", "Ge", "Ge", "Ge", "Ge", "Ge", "Ge", "Ge", "Ge", "Ge", "Ge", "Ge", "Si", "Ge", "Si", "Ge", "Ge", "Si", "Ge", "Si", "Si", "Ge", "Ge", "Ge", "Ge", "Ge", "Ge", "Si", "Si", "Si", "Si", "Si", "Si", "Si", "Si", "Si", "Si", "Si", "Si", "Si", "Si", "Si", "Si", "Si", "Si", "Si", "Si", "Si", "Si", "Si", "Si", "Si", "Si", "Si", "Si", "Si", "Si", "Si", "Si", "Si", "Si", "Si", "Si", "Si", "Si", "Si", "Si", "Si", "Si", "Si", "Si", "Si", "Si", "Si", "Si"], "positions_A": [[0.005, 0.022, 0.743], [1.936, 7.665, 2.145], [1.898, 1.888, 3.571], [0.004, 1.904, 4.993], [0.029, 0.023, 6.429], [1.912, 0.008, 7.863], [1.898, 1.886, 9.303], [0.01, 1.905, 10.734], [0.011, 3.815, 0.692], [1.913, 3.858, 2.17], [1.919, 5.792, 3.542], [0.029, 5.779, 4.969], [0.003, 3.82, 6.392], [1.915, 3.835, 7.868], [1.921, 5.797, 9.277], [0.005, 5.773, 10.73], [3.836, 0.002, 0.77], [5.745, 0.009, 2.122], [5.786, 1.884, 3.574], [3.839, 1.909, 4.998], [3.811, 7.682, 6.456], [5.769, 0.004, 7.859], [5.784, 1.913, 9.33], [3.831, 1.882, 10.757], [3.832, 3.84, 0.72], [5.77, 3.832, 2.144], [5.762, 5.797, 3.544], [3.811, 5.775, 4.974], [3.838, 3.843, 6.422], [5.766, 3.836, 7.864], [5.761, 5.769, 9.301], [3.836, 5.801, 10.754], [0.005, 0.022, 12.181], [1.936, 7.665, 13.584], [1.898, 1.888, 15.009], [0.004, 1.904, 16.432], [0.011, 3.815, 12.13], [1.913, 3.858, 13.608], [1.919, 5.792, 14.98], [0.029, 5.779, 16.408], [3.836, 0.002, 12.208], [5.745, 0.009, 13.56], [5.786, 1.884, 15.013], [3.839, 1.909, 16.437], [3.832, 3.84, 12.159], [5.77, 3.832, 13.583], [5.762, 5.797, 14.983], [3.811, 5.775, 16.413], [0.0, 0.0, 17.836], [1.92, 0.0, 19.194], [1.92, 1.92, 20.552], [0.0, 1.92, 21.91], [0.0, 0.0, 23.268], [1.92, 0.0, 24.626], [1.92, 1.92, 25.984], [0.0, 1.92, 27.342], [0.0, 0.0, 28.7], [1.92, 0.0, 30.058], [1.92, 1.92, 31.416], [0.0, 1.92, 32.774], [0.0, 3.841, 17.836], [1.92, 3.841, 19.194], [1.92, 5.762, 20.552], [0.0, 5.762, 21.91], [0.0, 3.841, 23.268], [1.92, 3.841, 24.626], [1.92, 5.762, 25.984], [0.0, 5.762, 27.342], [0.0, 3.841, 28.7], [1.92, 3.841, 30.058], [1.92, 5.762, 31.416], [0.0, 5.762, 32.774], [3.841, 0.0, 17.836], [5.762, 0.0, 19.194], [5.762, 1.92, 20.552], [3.841, 1.92, 21.91], [3.841, 0.0, 23.268], [5.762, 0.0, 24.626], [5.762, 1.92, 25.984], [3.841, 1.92, 27.342], [3.841, 0.0, 28.7], [5.762, 0.0, 30.058], [5.762, 1.92, 31.416], [3.841, 1.92, 32.774], [3.841, 3.841, 17.836], [5.762, 3.841, 19.194], [5.762, 5.762, 20.552], [3.841, 5.762, 21.91], [3.841, 3.841, 23.268], [5.762, 3.841, 24.626], [5.762, 5.762, 25.984], [3.841, 5.762, 27.342], [3.841, 3.841, 28.7], [5.762, 3.841, 30.058], [5.762, 5.762, 31.416], [3.841, 5.762, 32.774]]}, "superlattice_after_relaxing": {"cell_A": [[7.682, 0.0, 0.0], [0.0, 7.682, 0.0], [0.0, 0.0, 33.453]], "symbols": ["Ge", "Si", "Ge", "Si", "Ge", "Si", "Ge", "Si", "Ge", "Ge", "Si", "Ge", "Ge", "Ge", "Ge", "Ge", "Si", "Si", "Ge", "Ge", "Ge", "Ge", "Ge", "Ge", "Ge", "Ge", "Ge", "Ge", "Ge", "Ge", "Ge", "Ge", "Ge", "Si", "Ge", "Si", "Ge", "Ge", "Si", "Ge", "Si", "Si", "Ge", "Ge", "Ge", "Ge", "Ge", "Ge", "Si", "Si", "Si", "Si", "Si", "Si", "Si", "Si", "Si", "Si", "Si", "Si", "Si", "Si", "Si", "Si", "Si", "Si", "Si", "Si", "Si", "Si", "Si", "Si", "Si", "Si", "Si", "Si", "Si", "Si", "Si", "Si", "Si", "Si", "Si", "Si", "Si", "Si", "Si", "Si", "Si", "Si", "Si", "Si", "Si", "Si", "Si", "Si"], "positions_A": [[0.004, -0.004, 0.727], [1.942, 7.661, 2.126], [1.897, 1.886, 3.554], [0.005, 1.904, 4.983], [0.031, 0.024, 6.422], [1.911, 0.009, 7.862], [1.898, 1.885, 9.307], [0.011, 1.904, 10.741], [0.004, 3.843, 0.681], [1.917, 3.862, 2.152], [1.923, 5.793, 3.531], [0.03, 5.779, 4.96], [0.004, 3.819, 6.386], [1.916, 3.833, 7.868], [1.921, 5.798, 9.278], [0.007, 5.774, 10.737], [3.836, 0.001, 0.738], [5.74, 0.005, 2.104], [5.786, 1.881, 3.561], [3.838, 1.908, 4.988], [3.81, 7.684, 6.453], [5.769, 0.004, 7.858], [5.784, 1.912, 9.334], [3.831, 1.88, 10.765], [3.838, 3.839, 0.694], [5.767, 3.836, 2.138], [5.758, 5.801, 3.537], [3.81, 5.775, 4.97], [3.837, 3.841, 6.417], [5.766, 3.836, 7.863], [5.761, 5.769, 9.305], [3.835, 5.802, 10.76], [0.005, 0.024, 12.193], [1.937, 7.666, 13.6], [1.897, 1.887, 15.033], [-0.0, 1.906, 16.458], [0.013, 3.814, 12.138], [1.913, 3.857, 13.624], [1.918, 5.792, 14.999], [0.026, 5.777, 16.432], [3.836, 0.001, 12.221], [5.745, 0.01, 13.576], [5.785, 1.889, 15.029], [3.842, 1.913, 16.467], [3.831, 3.84, 12.168], [5.771, 3.831, 13.59], [5.763, 5.793, 14.994], [3.814, 5.771, 16.432], [0.004, 0.019, 17.839], [1.916, 0.003, 19.201], [1.92, 1.924, 20.553], [-0.002, 1.922, 21.908], [-0.001, 0.001, 23.266], [1.921, 0.0, 24.625], [1.92, 1.922, 25.984], [-0.0, 1.923, 27.344], [-0.001, -0.0, 28.698], [1.922, -0.001, 30.05], [1.927, 1.91, 31.414], [0.006, 1.907, 32.759], [0.004, 3.823, 17.811], [1.914, 3.839, 19.185], [1.916, 5.759, 20.549], [-0.0, 5.76, 21.911], [-0.001, 3.841, 23.268], [1.921, 3.841, 24.625], [1.92, 5.761, 25.984], [-0.001, 5.759, 27.344], [-0.001, 3.841, 28.71], [1.925, 3.842, 30.067], [1.927, 5.772, 31.419], [0.0, 5.772, 32.754], [3.837, -0.006, 17.858], [5.765, -0.003, 19.193], [5.762, 1.924, 20.543], [3.843, 1.923, 21.907], [3.842, -0.0, 23.264], [5.761, 0.0, 24.626], [5.762, 1.922, 25.984], [3.841, 1.922, 27.341], [3.842, 0.001, 28.694], [5.76, 0.0, 30.053], [5.755, 1.91, 31.424], [3.835, 1.887, 32.785], [3.837, 3.849, 17.839], [5.767, 3.845, 19.177], [5.766, 5.759, 20.548], [3.841, 5.76, 21.904], [3.842, 3.842, 23.266], [5.761, 3.841, 24.625], [5.762, 5.761, 25.984], [3.842, 5.76, 27.342], [3.841, 3.84, 28.703], [5.757, 3.84, 30.07], [5.755, 5.771, 31.42], [3.841, 5.794, 32.786]]}, "run_times": ["r²SCAN+rVV10 relaxation of a strained layer in VASP, 2 runs (4 to 32 atoms): 43 to 1,744 s each on 16 vCPUs (AMD EPYC).", "r²SCAN and HSE06 levels of a strained layer in VASP, 2 runs (4 to 32 atoms): 32 to 2,555 s each on 16 vCPUs (AMD EPYC, Intel Xeon).", "r²SCAN levels of a strained layer, without and with spin–orbit coupling, in VASP, 2 runs (4 to 32 atoms): 29 to 605 s each on 16 vCPUs (AMD EPYC, Intel Xeon).", "r²SCAN relaxation of the superlattice in VASP (96 atoms): 1,753 s on 60 vCPUs (AMD EPYC)."]}